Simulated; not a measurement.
{"formula": "Y2ScGe2", "space_group": "Immm", "property": "Bader charges", "method": {"name": "r²SCAN, with Bader's analysis of the density", "program": "our DFT code", "known_error": "In our tests on over 100 crystals, our DFT code's and VASP's mean charges of an element differed by 0.01 e in the median, and by about 0.3 e at most, in perchlorates, where our DFT code's match a calculation with all the electrons."}, "notes": ["A Bader charge is not an oxidation state: in a salt it's usually smaller, and in an alloy it also counts how the atoms share the space.", "Our own script averages the atoms' charges, and gives any maximum of the density on a bond between two like atoms of a non-metal or metalloid to those atoms.", "Electrons between the atoms, as in an electride, count as an atom's unless the density has a maximum there.", "The remaining notes are on the crystal's structure and ground state.", "r²SCAN can give a metal moments that are too large, or that the real one lacks, and can choose the wrong order."], "values": {"mean_charges_e": {"Y": 1.47, "Sc": 1.0, "Ge": -1.97}, "mean_basin_volumes_Å3": {"Y": 18.3, "Sc": 16.9, "Ge": 31.2}}, "structure": {"cell": {"a": 4.214, "b": 6.14, "c": 8.962}, "sites": [["Y", "4i", 0, 0, 0.2988], ["Sc", "2b", 0, 0.5, 0.5], ["Ge", "4g", 0, 0.2831, 0]], "relaxed_in": "r²SCAN", "starting_structure": "a calculated one from the Alexandria database"}, "ground_state": {"method": "r²SCAN", "program": "our DFT code", "energy_above_hull_meV_per_atom": 88, "magnetic_order": "antiferromagnetic"}, "notes_on_the_results": {"notes": ["The remaining notes are on the crystal's structure and ground state.", "Another structure of this formula, one from Alexandria in space group P4/mbm, lies 52 meV per atom below the crystal."]}, "run_times": {"this_property": ["Our DFT code, r²SCAN single point with Bader charges (10 atoms, 384 k-points, spin-polarised): 92 s on 16 vCPUs (Intel Xeon)."]}}